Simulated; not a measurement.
{"material": "amorphous SiO₂/largely crystalline HfO₂ with an oxide layer of 50% Mo and 50% P", "family": "dipole layers between amorphous silica and largely crystalline hafnia", "design": {"dopant": "Mo", "codopant": "P", "share": 50}, "added_cations_1e14_per_cm2": {"Mo": 3.63, "P": 3.63}, "method": "Learned potentials made this structure. NEP89 quenched the two films, and PET-MAD relaxed them, and then, with every mass set to 25 u, melted the middle of the stack at 5000 K, held it at 3200 K for 4.5 ps, cooled it to 1400 K in 9 ps and then to 100 K, and relaxed it. r²SCAN at 500 eV (PAW, Γ point, dipole correction) then relaxed it for up to 12 steps, towards 0.12 eV/Å. Atoms tagged 0 stayed where the potentials put them, and those tagged 2 moved as one body. The undoped stacks' and crystalline oxides' values were calculated beforehand in the DFT code, with the same PAW files. A threshold shift is the vacuum step of a blank, which is the same stack with a layer of HfO₂, less this stack's. In trials with P alone, no chain of bonds joined the silica to the hafnia in 3 of 16 cells. The shift of such a cell is that of two separate faces with the oxide between them, and not of a bonded gate stack.", "check_against_measurements": "This method missed its check: for six elements, differences between mean shifts were 0.32 V off, where 0.25 was allowed and predicting no change gives 0.44. That supports a large change's direction, and not its size. The other quantities are unchecked. No measured shift was compared for Mo. No measured shift was compared for P.", "limits": "There is no silicon channel, gate metal or fixed charge, and the layer was put at the interface by hand. The potentials have no explicit long-range electrostatics. PET-MAD's energies favour large dipoles more than r²SCAN's do, so it probably exaggerates differences between layers. The slab's free faces can set its gap. The melt's height is fixed by an assumed volume for each oxide, which the added thickness mostly repeats.", "note": "This is one small glass. Its step scatters from glass to glass by 0.6 to 1.2 V, depending on the layer, so only the mean of many is a prediction. A state's shares are as the DFT code divides it among the atoms, and another division would give other shares.", "zero_of_the_shifts": "The blank only adds HfO₂ to HfO₂, which should shift nothing, yet its vacuum step lies 0.26 ± 0.05 V from that of the stack with no layer, for an unknown cause. So the zero of these shifts is unsure by about that much, and those from the blank were mostly more negative than the measured ones.", "threshold_shift_of_all_cells_V": {"mean": -0.335, "standard_error": 0.084, "cells": 124, "mean_from_the_stack_with_no_layer": -0.061}, "r2SCAN": {"vacuum_step_hafnia_less_silica_eV": -1.275, "slab_gap_eV": 2.351, "highest_filled_state_shares": {"Si": 0.0, "O": 0.95, "Hf": 0.05, "P": 0.0, "Mo": 0.0}, "lowest_empty_state_shares": {"Si": 0.0, "O": 0.37, "Hf": 0.05, "P": 0.0, "Mo": 0.57}, "threshold_shift_V": -0.747, "largest_force_left_eV_per_angstrom": 0.049, "dopants": {"Mo": {"effective_coordination_number": 3.95, "oxygen_bond_angstrom": 1.797, "share_of_its_oxygens_on_Si": 0.22, "share_of_its_oxygens_on_Hf": 0.5}, "P": {"effective_coordination_number": 3.96, "oxygen_bond_angstrom": 1.539, "share_of_its_oxygens_on_Si": 0.07, "share_of_its_oxygens_on_Hf": 0.8}}, "Si_O_Si_bridges": 45, "oxygens_on_one_Si": 6, "O_O_bonds": 0}, "structure_from_the_learned_potentials": {"cell_angstrom": [10.5, 10.5, 31.0], "elements": "Si O Si O Si O Si Si O O O Si O Si O O O Si O O O O Si O Si O O O O Si O O O O O O Si Si Si Si Si O O O O O Si O O O O O O O O O Si O O O Si Si O O O Si O Si O O Si Si O O Hf Hf O O Hf O Hf O O O O Hf Hf O Hf O Hf O O Hf O O O O O Hf O Hf O O O O Hf O O O O Hf O O Hf O O Hf Hf O O Hf O Hf Hf O Hf O O O Hf O O O Hf O O O O O O Hf Hf O P O O O Mo O O O O P O O O O Mo O O O O O Mo P O O O Mo O O P O", "tags": "010100001111110111111101100110010010111010000111100000100001010011010010121221122121122112221112211121211111221211112211122212121221221222121222111111111111111111111111111111", "positions_angstrom": [[3.743, 9.258, 7.517], [4.897, 3.961, 11.209], [0.996, 9.025, 6.676], [4.032, 1.482, 11.005], [5.669, 6.847, 7.683], [3.729, 0.395, 7.731], [1.188, 6.043, 6.356], [9.689, 3.949, 6.125], [7.246, 9.58, 12.516], [2.368, 5.993, 11.316], [9.351, 3.902, 12.979], [8.733, 1.266, 9.575], [1.116, 8.118, 10.724], [1.733, 4.529, 10.971], [6.398, 7.084, 9.108], [7.726, 7.189, 13.888], [2.702, 0.513, 17.616], [6.574, 6.193, 14.524], [0.325, 4.669, 10.168], [8.871, 10.486, 10.557], [6.035, 5.358, 13.217], [2.174, 0.749, 12.782], [3.985, 4.706, 6.478], [8.94, 1.257, 12.861], [2.942, 0.384, 11.386], [5.349, 4.508, 5.552], [6.988, 3.467, 7.386], [8.912, 2.55, 10.583], [1.915, 7.925, 13.297], [10.188, 5.199, 8.791], [9.614, 4.097, 7.752], [9.519, 8.995, 12.714], [8.946, 6.193, 9.075], [3.477, 3.138, 6.716], [1.369, 3.923, 12.449], [4.702, 2.614, 8.798], [6.27, 4.403, 11.926], [8.068, 8.143, 12.649], [4.128, 2.91, 10.272], [4.295, 1.884, 7.413], [8.592, 2.7, 12.188], [2.595, 9.152, 6.368], [4.532, 5.652, 7.728], [8.241, 4.316, 5.42], [0.747, 9.041, 8.286], [2.65, 3.555, 10.102], [0.195, 4.741, 13.218], [7.991, 7.426, 11.215], [0.125, 6.246, 12.587], [8.18, 1.117, 6.381], [0.695, 7.567, 6.009], [9.844, 1.242, 8.391], [0.072, 10.287, 6.188], [0.232, 5.026, 5.539], [1.935, 0.041, 10.16], [2.716, 5.594, 5.953], [6.854, 4.629, 6.234], [5.634, 1.477, 6.601], [7.288, 1.22, 8.792], [7.03, 3.042, 12.366], [9.772, 1.103, 6.739], [8.683, 10.321, 12.167], [5.046, 8.304, 7.181], [3.22, 8.6, 8.91], [7.148, 5.085, 10.738], [7.618, 6.448, 9.999], [6.85, 6.189, 6.744], [1.757, 9.038, 9.55], [0.929, 5.877, 7.967], [10.278, 2.436, 5.941], [1.379, 7.122, 11.968], [7.044, 1.832, 7.296], [3.606, 8.703, 17.15], [2.998, 3.01, 23.568], [2.817, 10.13, 21.46], [1.749, 6.502, 25.154], [5.852, 4.757, 25.578], [4.084, 9.373, 14.594], [10.308, 1.889, 20.241], [0.602, 4.753, 25.58], [1.75, 3.004, 25.154], [1.784, 1.171, 20.698], [8.247, 3.004, 23.568], [6.964, 4.592, 18.176], [0.576, 2.958, 16.267], [9.661, 8.252, 24.05], [6.999, 3.005, 25.155], [1.685, 10.404, 15.019], [3.19, 2.926, 21.202], [0.605, 8.253, 25.574], [4.412, 8.256, 24.05], [5.526, 10.006, 23.764], [3.775, 4.784, 21.789], [1.066, 1.041, 16.542], [5.772, 8.99, 18.271], [0.604, 1.255, 25.577], [8.246, 6.508, 23.567], [9.575, 1.002, 21.898], [5.54, 3.233, 15.186], [5.6, 8.434, 20.178], [3.045, 4.758, 25.526], [8.034, 6.446, 21.371], [0.275, 6.501, 23.764], [7.012, 8.198, 21.614], [4.19, 8.439, 21.897], [9.565, 8.105, 17.92], [8.352, 9.852, 21.485], [7.251, 7.646, 16.809], [0.277, 3.005, 23.764], [2.996, 10.004, 23.566], [10.221, 3.943, 19.685], [9.662, 4.753, 24.051], [1.727, 8.376, 21.173], [4.116, 5.249, 18.023], [8.162, 6.237, 17.848], [4.082, 1.207, 21.9], [8.296, 1.258, 25.526], [1.748, 10.003, 25.151], [6.496, 1.652, 19.462], [0.015, 1.046, 18.356], [9.97, 10.343, 16.275], [9.662, 1.255, 24.05], [5.854, 1.255, 25.579], [6.998, 6.506, 25.153], [5.59, 5.033, 19.67], [3.046, 8.255, 25.525], [2.984, 6.693, 21.465], [3.046, 1.257, 25.519], [6.572, 10.39, 20.505], [8.293, 4.756, 25.523], [4.412, 4.756, 24.051], [9.543, 8.146, 21.82], [8.297, 8.255, 25.526], [8.246, 10.006, 23.569], [0.284, 7.798, 19.837], [5.526, 3.005, 23.766], [2.997, 6.505, 23.567], [5.855, 8.258, 25.577], [9.879, 5.153, 17.026], [0.273, 10.004, 23.764], [4.444, 6.72, 20.129], [4.414, 1.255, 24.048], [7.0, 10.005, 25.155], [5.525, 6.507, 23.763], [0.231, 4.594, 20.97], [9.285, 6.421, 19.7], [6.852, 6.849, 19.418], [6.689, 5.048, 21.305], [6.737, 3.377, 16.368], [1.032, 5.915, 21.017], [2.474, 3.939, 19.299], [1.977, 6.432, 18.864], [5.074, 3.007, 20.106], [2.64, 5.149, 18.359], [8.155, 2.621, 15.826], [7.801, 10.491, 18.024], [9.526, 4.867, 21.901], [8.309, 2.055, 19.85], [9.385, 9.925, 17.925], [3.671, 9.677, 19.55], [0.548, 4.948, 14.82], [9.699, 9.698, 19.881], [6.098, 2.116, 17.611], [1.907, 4.887, 16.926], [2.675, 9.581, 13.703], [2.881, 9.57, 18.172], [1.11, 3.45, 21.515], [7.256, 5.288, 15.713], [1.467, 9.052, 18.485], [5.651, 8.543, 16.497], [5.392, 7.114, 15.193], [6.263, 9.912, 15.778], [0.516, 4.49, 16.303], [3.579, 9.498, 11.969]]}, "structure_after_r2SCAN": {"cell_angstrom": [10.5, 10.5, 31.0], "elements": "Si O Si O Si O Si Si O O O Si O Si O O O Si O O O O Si O Si O O O O Si O O O O O O Si Si Si Si Si O O O O O Si O O O O O O O O O Si O O O Si Si O O O Si O Si O O Si Si O O Hf Hf O O Hf O Hf O O O O Hf Hf O Hf O Hf O O Hf O O O O O Hf O Hf O O O O Hf O O O O Hf O O Hf O O Hf Hf O O Hf O Hf Hf O Hf O O O Hf O O O Hf O O O O O O Hf Hf O P O O O Mo O O O O P O O O O Mo O O O O O Mo P O O O Mo O O P O", "tags": "010100001111110111111101100110010010111010000111100000100001010011010010121221122121122112221112211121211111221211112211122212121221221222121222111111111111111111111111111111", "positions_angstrom": [[3.743, 9.258, 7.517], [4.797, 3.922, 11.161], [0.996, 9.025, 6.676], [4.1, 1.364, 10.97], [5.669, 6.847, 7.683], [3.729, 0.395, 7.731], [1.188, 6.043, 6.356], [9.689, 3.949, 6.125], [7.199, 9.494, 12.462], [2.369, 5.804, 11.246], [9.208, 3.871, 12.879], [8.729, 1.222, 9.561], [1.15, 7.993, 10.673], [1.685, 4.359, 10.928], [6.398, 7.084, 9.108], [7.688, 7.123, 13.881], [2.368, -0.011, 17.345], [6.495, 6.094, 14.38], [0.294, 4.586, 10.133], [8.843, 10.421, 10.52], [6.046, 5.291, 13.046], [2.261, 0.647, 12.793], [3.985, 4.706, 6.478], [8.866, 1.183, 12.823], [2.994, 0.293, 11.383], [5.349, 4.508, 5.552], [6.988, 3.467, 7.386], [8.913, 2.494, 10.562], [2.014, 7.709, 13.201], [10.188, 5.199, 8.791], [9.614, 4.097, 7.752], [9.476, 8.929, 12.681], [8.946, 6.193, 9.075], [3.477, 3.138, 6.716], [1.263, 3.774, 12.394], [4.702, 2.614, 8.798], [6.225, 4.312, 11.787], [8.034, 8.071, 12.636], [4.09, 2.809, 10.262], [4.295, 1.884, 7.413], [8.502, 2.615, 12.137], [2.595, 9.152, 6.368], [4.532, 5.652, 7.728], [8.241, 4.316, 5.42], [0.747, 9.041, 8.286], [2.563, 3.325, 10.095], [0.091, 4.634, 13.107], [7.954, 7.294, 11.24], [0.11, 6.147, 12.497], [8.18, 1.117, 6.381], [0.695, 7.567, 6.009], [9.844, 1.242, 8.391], [0.072, 10.287, 6.188], [0.232, 5.026, 5.539], [1.92, -0.022, 10.203], [2.716, 5.594, 5.953], [6.854, 4.629, 6.234], [5.634, 1.477, 6.601], [7.288, 1.22, 8.792], [6.926, 2.918, 12.226], [9.772, 1.103, 6.739], [8.631, 10.244, 12.126], [5.046, 8.304, 7.181], [3.22, 8.6, 8.91], [7.098, 4.973, 10.588], [7.597, 6.387, 9.974], [6.85, 6.189, 6.744], [1.754, 8.995, 9.548], [0.929, 5.877, 7.967], [10.278, 2.436, 5.941], [1.407, 6.958, 11.883], [7.044, 1.832, 7.296], [3.303, 8.174, 16.896], [2.657, 2.47, 23.228], [2.474, 9.601, 21.153], [1.408, 5.962, 24.815], [5.511, 4.216, 25.238], [3.972, 9.318, 14.672], [9.985, 1.407, 19.956], [0.262, 4.212, 25.241], [1.409, 2.464, 24.815], [1.441, 0.641, 20.395], [7.906, 2.463, 23.229], [6.742, 4.152, 17.877], [0.338, 2.63, 16.002], [9.32, 7.712, 23.71], [6.658, 2.464, 24.815], [1.409, 10.069, 14.776], [2.881, 2.38, 20.858], [0.264, 7.712, 25.235], [4.071, 7.716, 23.71], [5.185, 9.466, 23.425], [3.454, 4.236, 21.424], [0.779, 0.69, 16.304], [5.438, 8.85, 18.01], [0.264, 0.714, 25.238], [7.905, 5.967, 23.228], [9.243, 0.499, 21.585], [5.223, 3.203, 14.961], [5.289, 7.952, 19.852], [2.704, 4.218, 25.187], [7.714, 5.95, 21.06], [-0.066, 5.96, 23.425], [6.689, 7.702, 21.299], [3.869, 7.917, 21.55], [9.301, 7.608, 17.619], [8.004, 9.375, 21.168], [6.951, 7.435, 16.639], [-0.064, 2.464, 23.424], [2.655, 9.463, 23.227], [9.908, 3.452, 19.35], [9.321, 4.212, 23.712], [1.404, 7.847, 20.896], [3.91, 4.617, 17.76], [7.852, 5.892, 17.517], [3.756, 0.668, 21.562], [7.955, 0.718, 25.186], [1.407, 9.462, 24.812], [6.206, 1.076, 19.051], [-0.249, 0.584, 18.077], [9.726, 9.949, 15.983], [9.321, 0.715, 23.711], [5.513, 0.714, 25.24], [6.657, 5.965, 24.814], [5.352, 4.482, 19.367], [2.706, 7.714, 25.185], [2.686, 6.152, 21.055], [2.705, 0.716, 25.18], [6.263, 9.909, 20.248], [7.952, 4.215, 25.183], [4.071, 4.216, 23.711], [9.221, 7.646, 21.484], [7.956, 7.715, 25.187], [7.905, 9.466, 23.229], [-0.1, 7.351, 19.642], [5.185, 2.465, 23.426], [2.656, 5.965, 23.228], [5.514, 7.717, 25.238], [9.611, 4.751, 16.84], [-0.068, 9.463, 23.425], [4.261, 6.177, 19.858], [4.073, 0.714, 23.709], [6.659, 9.465, 24.816], [5.184, 5.966, 23.424], [-0.103, 4.088, 20.649], [8.973, 5.938, 19.414], [6.555, 6.429, 19.077], [6.414, 4.53, 21.002], [6.472, 3.086, 16.095], [0.667, 5.408, 20.761], [2.188, 3.313, 18.959], [1.949, 5.867, 18.828], [4.814, 2.453, 19.74], [2.449, 4.591, 18.148], [7.855, 2.459, 15.339], [7.598, 10.06, 17.749], [9.175, 4.312, 21.567], [7.974, 1.539, 19.527], [9.156, 9.432, 17.61], [3.306, 9.122, 19.265], [0.393, 4.767, 14.707], [9.398, 9.241, 19.58], [5.91, 1.695, 17.189], [1.651, 4.549, 16.76], [2.646, 9.404, 13.626], [2.537, 9.032, 17.881], [0.781, 2.936, 21.18], [7.097, 5.125, 15.561], [1.12, 8.51, 18.188], [5.426, 8.394, 16.223], [5.223, 6.968, 14.914], [6.209, 9.704, 15.551], [0.272, 4.157, 16.12], [3.599, 9.377, 11.924]]}, "run_times": ["melt and quench of 2 cells with the learned potential PET-MAD, 64 runs (174 atoms): 2,265 to 5,448 s each on 4 vCPUs (AMD EPYC, Intel Xeon).", "r²SCAN relaxation, 127 runs (174 atoms): 117 to 1,138 s each on 16 vCPUs (AMD EPYC, Intel Xeon).", "HSE06 single point, 4 runs (174 atoms): 547 to 857 s each on 16 vCPUs (AMD EPYC)."]}